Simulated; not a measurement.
{"step": "SiHCl3* → SiCl3* + H*", "face": "Rh(100)", "about": "Part of a network of reactions for the thermal atomic layer deposition of Rh on itself. The slab was cut from the crystal at rev-vdW-DF2's lattice (a = 3.811 Å), and is 7.6 Å thick, with its lowest 60% of atoms held. In rev-vdW-DF2 its surface energy is 14% above that of the lowest face that was tried, (111). In rev-vdW-DF2's tests of this slab with Cl, CO and an adatom, a finer k-mesh than the energies' moved an energy of adsorption by up to 0.01 eV (0.6%), a wider cell (where the site was the same) by 0.007 eV (0.4%), and more held layers by 0.02 eV (1.1%), where the percentages are of those energies' mean size.", "method": "Plane-wave PAW DFT in our DFT code. rev-vdW-DF2 made the structures and vibrations, from starts that learned potentials proposed, and r²SCAN+rVV10, optB88-vdW and RPBE are single points on those structures. optB88-vdW is close kin to rev-vdW-DF2, so their agreement shows little, and RPBE has no dispersion, so it binds large fragments too weakly. A star marks what is adsorbed. Each fragment is alone in its cell on a clean face, where a film that grows is crowded and rough. Energies are electronic, with no zero-point energy unless they say so. The slab is Rh80, with its lowest 48 atoms held, in a cell of 1.16 nm² by 27.5 Å, with a dipole correction. Its k-mesh is 2×2 shifted for structures and 3×3 for energies, which are extrapolated from a Gaussian smearing of 0.2 eV. Each energy had a search for lower electronic states. rev-vdW-DF2's also tested for a magnet, and the other methods have spin only where it found one. Wavenumbers are with the slab held still, so by the reduced mass the stretch of a bond to one of its atoms is too low, by up to about half where that atom is much the lighter. Reactants and products are each at their lowest found, and apart, from runs that aren't among those timed here. For a metal complex that any cycle doses, a whole silane, H2, O2, O3 and N2O, that is only among the forms in which it lands from the gas. Free molecules and solids were relaxed in rev-vdW-DF2 too, in cells and meshes of their own, and each method has one cutoff for them and the slab. Atoms count as bonded within 1.22 times the sum of their covalent radii plus 0.1 Å, and hollows of different stacking aren't told apart.", "search": "The learned potential PET-MAD began 18 scans and 40 guesses with the bonds half made, and refined the lowest, which it also tried at 24 other places. Another learned potential climbed from 32 copies of the lowest tops. DFT tried 1 of the lowest paths, and a lower one may exist. Moves between sites and conformers are taken to be faster than the step. One calculator jumped between all these structures, which is the likely cause of any warning on its trajectory's energy.", "known_errors": ["Against 15 barriers of small molecules on Ru, Rh, Ir and NiAl, derived from measurements (three are those of functionals that match molecular beams, one of them RPBE), the mean absolute error was 0.41 eV (46% of the mean size) in rev-vdW-DF2, 0.50 (55%) in r²SCAN+rVV10, 0.35 (39%) in optB88-vdW and 0.16 (18%) in RPBE. On average rev-vdW-DF2 put the 7 from the gas 0.56 eV (77%) too low, the 5 splittings on the surface 0.29 eV (31%) too low and the 3 recombinations 0.28 eV (22%) too high. In rev-vdW-DF2, 29 differences between them of over 0.2 eV (0.87 on average) were 58% off, and 86% had the right sign. So rev-vdW-DF2 missed our pass mark (0.2 eV and 25%, with differences under 50% off and 85% right in sign). RPBE met it. Trends between faces are barely tested. No measured case had a halogen, a precursor or a large ligand, or was on Mo or a silicide.", "A random 162 steps were searched again on PET-MAD alone, about three times as hard and from another seed. In rev-vdW-DF2 its top was over 0.1 eV lower (about 14% of a typical barrier) in 24, and that much higher in 11. Only 10 of the lower ones were converged saddles that lead to the products, and those were at most 0.5 eV lower.", "As a test of the program alone, VASP made r²SCAN+rVV10 single points on the same structures for 1099 steps of smaller fragments without spin. Its barriers differed from our DFT code's by a mean 0.004 eV (0.6% of their mean size), and by at most 0.03."], "outcome": "The top is a saddle that was converged on DFT's forces, with a negative curvature along its mode. DFT relaxations from its two sides gave the structures before and after it. Those could stop at 0.05 eV/Å, so either may be a shelf and no true minimum. The saddle's mode hardly changes the reacting Si–H distance, so it's mainly another motion, such as a turn, a slide or an approach to the slab.", "top_above_the_reactants_eV": {"rev-vdW-DF2": 0.12, "r²SCAN+rVV10": 0.19, "optB88-vdW": 0.12, "RPBE": -0.2, "range": "0.39 eV, 248% of their mean size (0.07 eV without RPBE)"}, "top_above_the_free_molecule_eV": {"rev-vdW-DF2": -0.5, "r²SCAN+rVV10": -0.68, "optB88-vdW": -0.58, "RPBE": 0.39, "range": "1.07 eV, 199% of their mean size (0.18 eV without RPBE)", "signs": "differ, but only by RPBE's"}, "reaction_energy_eV": {"rev-vdW-DF2": -1.9, "r²SCAN+rVV10": -2.08, "optB88-vdW": -1.74, "RPBE": -1.75, "range": "0.34 eV, 18% of their mean size (0.34 eV without RPBE)", "signs": "agree"}, "rates": {"about": "By transition-state theory, at kT/h over the highest in free energy of the top and the two sides, with no tunnelling, diffusion or count of equivalent paths. Where two fragments meet, a constant is per site, and is to be multiplied by both coverages. The adsorbate's atoms vibrate harmonically on a rigid slab, with imaginary modes and those under 50 cm⁻¹ raised to that, which understates the entropy of what is loosely bound.", "°C": [200, 300, 400], "forward": {"rev-vdW-DF2_zero_point_change_to_the_top_eV": 0.0, "rev-vdW-DF2_prefactor_over_the_top_at_300_°C_per_s": "1.3e+12", "log10_rate_constant_per_s": {"rev-vdW-DF2": [10.8, 11.0, 11.2], "r²SCAN+rVV10": [10.1, 10.4, 10.7], "optB88-vdW": [10.8, 11.0, 11.2], "RPBE": [13.0, 13.1, 13.1], "range": [2.9, 2.7, 2.4], "range_without_RPBE": [0.7, 0.6, 0.5]}}, "backward": {"rev-vdW-DF2_zero_point_change_to_the_top_eV": 0.07, "rev-vdW-DF2_prefactor_over_the_top_at_300_°C_per_s": "4.4e+12", "log10_rate_constant_per_s": {"rev-vdW-DF2": [-9.7, -5.8, -3.1], "r²SCAN+rVV10": [-12.3, -8.0, -5.0], "optB88-vdW": [-7.9, -4.4, -1.8], "RPBE": [-5.9, -2.4, 0.0], "range": [6.4, 5.6, 5.0], "range_without_RPBE": [4.4, 3.6, 3.2]}}, "from_the_gas": {"about": "Of an ideal gas that is trapped at every collision, and then either leaves or takes this step, on 15 sites a nm².", "collisions_per_site_and_s_at_10_Pa": [6900.0, 6300.0, 5800.0], "log10_chance_per_collision": {"rev-vdW-DF2": [-0.1, -0.2, -0.5], "r²SCAN+rVV10": [0.0, 0.0, 0.0], "optB88-vdW": [0.0, -0.1, -0.2], "RPBE": [-9.8, -8.4, -7.4], "range": [9.8, 8.4, 7.4], "range_without_RPBE": [0.1, 0.2, 0.5]}}}, "in_rev-vdW-DF2": {"apart": {"SiHCl3*": "Cl to 1 Rh (×3)", "SiCl3*": "Cl to 1 Rh; Si to 2 Rh; Cl to 2 Rh", "H*": "H to 2 Rh"}, "along_the_path": {"before": {"eV_against_the_top_on_the_structures_mesh": -0.13, "parting_Si2–H3_Å": 1.48, "bonded": "Cl to 1 Rh (×2)"}, "top": {"eV_against_the_top_on_the_structures_mesh": 0.0, "parting_Si2–H3_Å": 1.48, "bonded": "Cl to 1 Rh (×2)"}, "after": {"eV_against_the_top_on_the_structures_mesh": -2.04, "parting_Si2–H3_Å": 2.73, "bonded": "Cl to 2 Rh; Si to 2 Rh; H to 2 Rh; Cl to 1 Rh"}}, "at_the_top": {"bonds_to_the_slab_Å": {"Cl1–Rh(s)": [2.65], "Cl5–Rh(s)": [2.64]}, "own_bonds_Å": {"Cl1–Si2": 2.07, "Si2–H3": 1.48, "Si2–Cl4": 2.04, "Si2–Cl5": 2.07}, "bader_charge_e": 0.02, "bader_charges_e": {"Cl1": -0.71, "Si2": 2.77, "H3": -0.6, "Cl4": -0.72, "Cl5": -0.71}, "work_function_eV": {"clean": 5.37, "with_it": 4.6}, "d_band_centre_of_the_bonded_atoms_when_clean_eV": -1.69, "largest_move_of_a_slab_atom_Å": 0.06, "wavenumbers_cm-1": "25i 15 18 29 60 71 164 167 225 439 508 566 721 754 2230", "structure_Å": "Cl1 0.00 0.00 2.68; Si2 -0.01 1.69 3.87; H3 1.26 1.77 4.61; Cl4 -1.60 1.60 5.14; Cl5 -0.20 3.38 2.68; Rh(s) -0.08 0.36 0.05; Rh(s) -0.08 3.09 0.06"}}, "notes": ["SiHCl3* is taken as it lands from the gas, with no full bond from its Si to the slab. A form with one may be much lower, and may be the one in which it lands on another face.", "In RPBE the reactant lies above the free molecule at this structure, so that method's rates here mean little.", "In RPBE the top lies below the reactants or the products, so the barrier is only the rise to the higher of those."], "doubts": ["Some of these results are doubtful; see the notes after them."], "notes_on_the_results": {"doubts": ["On PET-MAD the molecule broke as it landed in 70 of 112 tries, so it probably also has a faster way to split than this one."]}, "run_times": ["a search for a fragment's poses with the learned potential PET-MAD (85 atoms): 821 s on 16 vCPUs (AMD EPYC).", "a search for a step's saddles with the learned potential PET-MAD (85 atoms): 1,789 s on 16 vCPUs (Intel Xeon).", "rev-vdW-DF2 search for a saddle and its ends in our DFT code, with the learned potential PET-MAD choosing the steps, 2 runs (85 atoms): 226 to 872 s each on 16 vCPUs (AMD EPYC).", "rev-vdW-DF2 relaxation of a slab in our DFT code (80 atoms): 67 s on 16 vCPUs (Intel Xeon).", "rev-vdW-DF2 single point on a slab in our DFT code, with a search for lower electronic states, 3 runs (80 to 85 atoms): 27 to 740 s each on 16 vCPUs (AMD EPYC).", "r²SCAN+rVV10 single point on a slab in our DFT code, with a search for lower electronic states, 2 runs (80 to 85 atoms): 194 to 252 s each on 16 vCPUs (AMD EPYC).", "optB88-vdW single point on a slab in our DFT code, with a search for lower electronic states, 2 runs (80 to 85 atoms): 53 to 61 s each on 16 vCPUs (AMD EPYC).", "RPBE single point on a slab in our DFT code, with a search for lower electronic states, 2 runs (80 to 85 atoms): 59 to 115 s each on 16 vCPUs (AMD EPYC, Intel Xeon).", "searches for saddles and their ends with a learned potential, and not DFT (85 atoms): 7 s on one shared H100.", "rev-vdW-DF2 force constants of an adsorbate by finite differences in our DFT code (85 atoms): 1,301 s on 16 vCPUs (Intel Xeon)."]}